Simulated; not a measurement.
{"formula": "Fe2Ni5Si", "space_group": "Pbam", "property": "band gap", "method": {"name": "HSE06, without phonons or spin–orbit coupling", "program": "dft", "known_error": "In our tests HSE06 closed several narrow gaps, of up to 0.3 eV, and an optical one of 0.75 eV. A zero can also be false where the real crystal has a lower symmetry."}, "notes": ["The remaining notes are on the crystal's structure and ground state.", "r²SCAN puts the magnetic metals Cr, Fe and Co too low in energy beside many of their compounds, so one that has been made can seem unstable, most of all where that element is among its competing phases.", "r²SCAN can give a metal moments that are too large, or that the real one lacks, and can choose the wrong order."], "caution": "The crystal's structure or ground state is in some doubt; see the notes after the results.", "structure": {"cell": {"a": 4.935, "b": 9.86, "c": 3.611}, "sites": [["Fe", "4g", 0.2141, 0.134, 0], ["Ni", "2b", 0, 0, 0.5], ["Ni", "4g", 0.2172, 0.3842, 0], ["Ni", "4h", 0.035, 0.7446, 0.5], ["Si", "2d", 0, 0.5, 0.5]], "relaxed_in": "r²SCAN", "starting_structure": "a calculated one from the Alexandria database"}, "values": {"band_gap_eV": 0.0}, "ground_state": {"method": "r²SCAN", "program": "dft", "energy_above_hull_meV_per_atom": 78, "band_gap_eV": 0.0, "magnetic_order": "ferromagnetic", "kind_of_order_is_decided_in_this_method": false}, "notes_on_the_results": {"notes": ["Neither spin has a gap at the Fermi level in HSE06.", "The remaining notes are on the crystal's structure and ground state.", "The magnetic order is undecided, since the lowest states are too close to rank with confidence."]}, "run_times": {"this_property": ["HSE06 single point with band energies (16 atoms, 108 k-points, bands at 15 k-points, spin-polarised): 7.5 min on 16 vCPUs (Intel Xeon).", "HSE06 single point (16 atoms, 108 k-points, spin-polarised): 3.8 min on 16 vCPUs (Intel Xeon).", "Together these used 3.0 vCPU-hours."]}}